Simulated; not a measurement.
{"formula": "TmMn6Ga2Sn4", "space_group": "P6/mmm", "property": "magnetic moments under pressure", "method": {"name": "r²SCAN, from cells of slightly less and more volume with the shape and atoms relaxed, at 0 K", "program": "our DFT code", "known_error": "In our tests of r²SCAN on three strongly magnetic metals, the net moment's fall with pressure was within 12% of the measured one in two of them, but three times too small in YFe₂, and in 29 crystals whose d ln m/d ln V was 1 or more, another meta-GGA found no magnetic order in half, and typically differed by a factor of two in the rest; none of those tests used our PAW files with 4f in the core."}, "notes": ["r²SCAN can give V, Cr or Mn moments that are too large, or that the real metal lacks, and may then make it far too soft. In one test, on ten metals in which a third or more of the atoms were of those elements and had at least 1 μB, three bulk moduli were 24 to 43% below the measured ones, and the rest within 18%.", "The values leave out spin–orbit coupling.", "The remaining notes are on the crystal's structure and ground state.", "Tm is calculated as trivalent, with its 4f electrons held in the core, so their moment and levels are left out. Its PAW file is pslibrary's, regenerated with an added f projector that was set by agreement with VASP.", "r²SCAN puts grey tin, the reference for Sn, about 0.1 eV per atom too far below white tin, the metal (against the real difference in Mehl et al., arXiv:2010.07168). So a metal's formation energy can be about 0.1 eV too high for each Sn atom, as our fit to measured intermetallics also finds, with a wide scatter. That changes its energy above the hull only where elemental Sn is a competing phase.", "r²SCAN can give a metal moments that are too large, or that the real one lacks, and can choose the wrong order.", "r²SCAN's large moments on Mn made several metals' volumes over 5% too large in our tests."], "caution": "The crystal's structure or ground state is in some doubt; see the notes after the results.", "values": {"log_moment_slope_with_log_volume": 0.96, "hydrostatic_bulk_modulus_GPa": 66.5}, "structure": {"cell": {"a": 5.526, "c": 8.846}, "sites": [["Tm", "1a", 0, 0, 0], ["Mn", "6i", 0.5, 0, 0.2324], ["Ga", "2c", "1/3", "2/3", 0], ["Sn", "2d", "1/3", "2/3", 0.5], ["Sn", "2e", 0, 0, 0.3356]], "relaxed_in": "r²SCAN", "starting_structure": "a calculated one from the Materials Project"}, "ground_state": {"method": "r²SCAN", "program": "our DFT code", "energy_above_hull_meV_per_atom": 7, "magnetic_order_without_4f_moments": "antiferromagnetic"}, "notes_on_the_results": {"notes": ["With 2% less and more volume (steps of 0.02 in ln V), and the shape and atoms relaxed, in the same magnetic order, the pressure changes by +1.38 and −1.28 GPa, which is a bulk modulus of 66.5 GPa. Each 1% of volume changes a by 0.40% and c by 0.20%.", "The integral of the spin density's size, which is 1.82 μB per atom, changes by −1.99% when squeezed and by +1.84% when stretched, so d ln m/d ln V is 0.96.", "The remaining notes are on the crystal's structure and ground state.", "In its magnetic order, a distortion strains the crystal by up to 0.9% and shifts atoms by up to 0.05 Å, which is averaged out in the structure that is given."]}, "run_times": {"this_property": ["Our DFT code, r²SCAN relaxation in a fixed cell, 6 runs (26 atoms, 192 k-points, spin-polarised): from 3.7 min (3 steps) to 6.1 min (6 steps) on 16 vCPUs (AMD EPYC), summing to 28 min."]}}